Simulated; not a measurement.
{"material": "CuZn(110) on LaInO₃(100) (orthorhombic perovskite structure)", "family": "metal films on oxides and halides", "design": {"metal": "CuZn(110)", "substrate": "LaInO3(100)"}, "interface": "CuZn(110) on LaInO₃(100) (orthorhombic perovskite structure)", "metal_structure": "caesium chloride", "model": "A clean film on a clean face, at 0 K. It is strained to a common cell with at least six of its atoms to a layer, and never to a smaller one or a multiple of that, even where the two lattices match, so it usually meets the face at many different sites. The work of adhesion is the work to part them, or twice the metal's surface energy if that is less. The contact angle follows from it by the Young–Dupré equation.", "method": "r²SCAN+rVV10 with PAW at 450 eV, in the DFT code. The learned potential PET-MAD searched for the face's reconstruction and the film's placing, and DFT relaxed the lowest that it found, with the ceramic's lower half held and the film's outer layers rigid. There is no dipole correction. Each material's crystal and surface energy, and an insulator's band edges, were calculated once beforehand, and aren't among this design's timed runs.", "check_against_measurements": {"summary": "The work of adhesion was compared with published wetting, mostly read at second hand (Harding 1970, Ogino 1973, Li 1992, Gladkikh 2015, and others). Nearly all is of liquid drops, whose works were divided by 0.78, the median ratio of the liquids' measured tensions to the calculated surface energies. On 46 pairs, changes were 0.73 J/m² off, against 0.84 for predicting none, but changes of substrate alone were no better than predicting none, and Fe, Co and Ni on silica came out about 1 J/m² too low. So the least change is supported only for a change of metal. A single contact angle, fitted to all pairs, does better, at 0.60. Pairs that reacted in the laboratory were left out, though some are allowed here, such as Ti on MgO. The angle was not scored, and the height and the barrier are unchecked. Three pairs that were found later, on Y₂O₃ and BaTiO₃, were missed by 0.4 to 0.6 J/m², and leave those figures nearly as they are. Only 16 of the listed crystals were compared, so the rest are unchecked, as are films of Sb, Bi and compounds.", "properties": {"work of adhesion": {"bar": "missed, with an error in a change of 0.73 J/m² where at most 0.45 was allowed, and 73% of signs right where 80% were needed", "least_change_taken_as_resolved": "0.8 J/m²"}}, "failed": {"a work of adhesion's change between two substrates": "an error in a change of 0.68 J/m², against a bar of 0.45 and 0.60 for predicting no change"}}, "warnings": ["The film is perfectly ordered, and none of its elements is let gather at a face. Its contact angle is only formal."], "work_of_adhesion_J_per_m2": 1.23, "work_to_part_J_per_m2": 1.23, "work_to_part_before_sides_relax_J_per_m2": 1.45, "work_to_part_by_PET_MAD_J_per_m2": 0.89, "given_back_as_sides_relax_J_per_m2": {"film": 0.05, "ceramic": 0.17}, "contact_angle_degrees": 104, "metal_surface_energy_J_per_m2": 1.61, "ceramic_surface_energy_mean_of_both_faces_J_per_m2": 1.37, "first_layer_above_highest_ceramic_atom_angstrom": 2.14, "first_layer_to_nearest_ceramic_atom": {"Cu–O": {"least_angstrom": 3.28, "mean_angstrom": 3.39, "film_atoms": 4, "film_atoms_near_the_least": 4, "near_means_within_angstrom": 0.35}, "Cu–La": {"least_angstrom": 3.14, "mean_angstrom": 3.75, "film_atoms": 4, "film_atoms_near_the_least": 1, "near_means_within_angstrom": 0.35}, "Cu–In": {"least_angstrom": 3.77, "mean_angstrom": 4.15, "film_atoms": 4, "film_atoms_near_the_least": 2, "near_means_within_angstrom": 0.35}, "Zn–O": {"least_angstrom": 1.95, "mean_angstrom": 2.7, "film_atoms": 4, "film_atoms_near_the_least": 2, "near_means_within_angstrom": 0.35}, "Zn–La": {"least_angstrom": 3.52, "mean_angstrom": 3.73, "film_atoms": 4, "film_atoms_near_the_least": 2, "near_means_within_angstrom": 0.35}, "Zn–In": {"least_angstrom": 3.1, "mean_angstrom": 3.27, "film_atoms": 4, "film_atoms_near_the_least": 4, "near_means_within_angstrom": 0.35}}, "in_the_top_angstrom_of_a_cell_of_the_bare_face": "3 O, 1 La and 2 In", "area_angstrom2": 47.0, "film_principal_strains": [-0.0001, -0.0163], "angle_as_laid_between_film_shortest_in_plane_bond_and_face_shortest_repeat_degrees": 55.2, "k_mesh": [5, 3, 1], "electron_barrier_with_HSE06_edges_eV": 1.67, "ceramic_HSE06_gap_on_its_mesh_eV": 4.39, "barrier_range_over_the_middle_atoms_eV": 0.22, "barrier_definition": "The bulk's HSE06 conduction edge, lined up on the electrostatic potential at the slab's middle atoms, less the slab's r²SCAN+rVV10 Fermi level. The range is the span of those atoms' line-ups. That span is between single sites of a thin, relaxed slab, and isn't the mean's error. In 173 test designs the innermost atoms alone moved the mean by at most about 0.25 eV.", "bulk_HSE06_and_r2SCAN_edges_seconds_on_16_CPUs": 162, "crystals": ["LaInO₃ is indexed in Pnma, with a = 5.934 Å, b = 8.219 Å, c = 5.718 Å, as DFT relaxed it. It started from the Crystallography Open Database's entry 2013696, which PET-MAD relaxed first.", "CuZn is indexed in Pm-3m, with a = 2.906 Å, as DFT relaxed it. It started from the Crystallography Open Database's entry 9008814, which PET-MAD relaxed first."], "structure_relaxed_by_PET_MAD": {"cell_angstrom": [[0.0, 5.718, 0.0], [-8.219, 0.0, 0.0], [0.0, 0.0, 30.129]], "elements": ["O", "O", "La", "O", "In", "In", "O", "La", "O", "O", "O", "O", "La", "O", "In", "In", "O", "La", "O", "O", "O", "O", "La", "O", "In", "In", "O", "La", "O", "O", "O", "O", "La", "O", "In", "In", "O", "La", "O", "O", "Zn", "Zn", "Zn", "Zn", "Cu", "Cu", "Cu", "Cu", "Zn", "Zn", "Zn", "Zn", "Cu", "Cu", "Cu", "Cu", "Zn", "Zn", "Zn", "Zn", "Cu", "Cu", "Cu", "Cu", "Zn", "Zn", "Zn", "Zn", "Cu", "Cu", "Cu", "Cu"], "positions_angstrom": [[-4.254, 1.949, 5.5], [-8.079, 1.949, 5.5], [-2.056, 2.728, 6.146], [-6.166, 5.07, 6.036], [-8.105, 0.088, 6.436], [-4.227, 0.088, 6.436], [-2.057, 0.398, 6.503], [-6.167, 2.8, 6.546], [-3.632, 4.03, 7.494], [-0.48, 4.03, 7.493], [-4.57, 1.062, 8.282], [-7.757, 1.064, 8.28], [-2.056, 5.594, 8.975], [-6.165, 3.534, 9.017], [-8.184, 2.884, 9.302], [-4.146, 2.883, 9.303], [-2.055, 2.26, 9.425], [-6.165, 0.092, 9.75], [-3.622, 4.599, 10.513], [-0.487, 4.599, 10.513], [-4.581, 1.766, 11.149], [-7.744, 1.769, 11.15], [-2.047, 2.964, 11.965], [-6.16, 5.106, 12.129], [-0.006, 0.018, 12.315], [-4.092, 0.019, 12.315], [-2.048, 0.648, 12.559], [-6.162, 2.76, 12.679], [-3.633, 3.978, 13.459], [-0.453, 3.972, 13.461], [-4.6, 1.168, 14.123], [-7.708, 1.169, 14.125], [-2.042, 5.675, 14.944], [-6.15, 3.424, 15.049], [-0.043, 2.898, 15.334], [-4.043, 2.904, 15.323], [-2.046, 2.252, 15.339], [-6.15, 5.704, 15.518], [-3.879, 4.848, 16.215], [-0.201, 4.846, 16.218], [-4.154, 1.876, 18.152], [-8.098, 1.871, 18.136], [-4.003, 4.779, 18.148], [-8.248, 4.782, 18.15], [-6.128, 3.353, 18.526], [-2.016, 3.172, 18.553], [-6.128, 0.448, 18.62], [-2.019, 0.599, 18.62], [-6.114, 1.915, 20.575], [-2.006, 1.908, 20.632], [-6.116, 4.732, 20.579], [-2.002, 4.738, 20.513], [-4.06, 3.327, 20.311], [-8.175, 3.321, 20.302], [-4.065, 0.466, 20.357], [-8.172, 0.47, 20.356], [-3.972, 1.894, 22.574], [-8.081, 1.894, 22.574], [-3.972, 4.753, 22.574], [-8.081, 4.753, 22.574], [-6.026, 3.324, 22.574], [-1.917, 3.324, 22.574], [-6.026, 0.465, 22.574], [-1.917, 0.465, 22.574], [-6.026, 1.894, 24.629], [-1.917, 1.894, 24.629], [-6.026, 4.753, 24.629], [-1.917, 4.753, 24.629], [-3.972, 3.324, 24.629], [-8.081, 3.324, 24.629], [-3.972, 0.465, 24.629], [-8.081, 0.465, 24.629]]}, "structure_relaxed_by_DFT": {"cell_angstrom": [[0.0, 5.718, 0.0], [-8.219, 0.0, 0.0], [0.0, 0.0, 30.129]], "elements": ["O", "O", "La", "O", "In", "In", "O", "La", "O", "O", "O", "O", "La", "O", "In", "In", "O", "La", "O", "O", "O", "O", "La", "O", "In", "In", "O", "La", "O", "O", "O", "O", "La", "O", "In", "In", "O", "La", "O", "O", "Zn", "Zn", "Zn", "Zn", "Cu", "Cu", "Cu", "Cu", "Zn", "Zn", "Zn", "Zn", "Cu", "Cu", "Cu", "Cu", "Zn", "Zn", "Zn", "Zn", "Cu", "Cu", "Cu", "Cu", "Zn", "Zn", "Zn", "Zn", "Cu", "Cu", "Cu", "Cu"], "positions_angstrom": [[-4.254, 1.949, 5.5], [-8.079, 1.949, 5.5], [-2.056, 2.728, 6.146], [-6.166, 5.07, 6.036], [-8.105, 0.088, 6.436], [-4.227, 0.088, 6.436], [-2.057, 0.398, 6.503], [-6.167, 2.8, 6.546], [-3.632, 4.03, 7.494], [-0.48, 4.03, 7.493], [-4.57, 1.062, 8.282], [-7.757, 1.064, 8.28], [-2.056, 5.594, 8.975], [-6.165, 3.534, 9.017], [-8.184, 2.884, 9.302], [-4.146, 2.883, 9.303], [-2.055, 2.26, 9.425], [-6.165, 0.092, 9.75], [-3.622, 4.599, 10.513], [-0.487, 4.599, 10.513], [-4.576, 1.766, 11.149], [-7.746, 1.766, 11.149], [-2.053, 2.962, 11.953], [-6.161, 5.116, 12.158], [-0.016, 0.018, 12.311], [-4.085, 0.017, 12.311], [-2.051, 0.658, 12.559], [-6.158, 2.763, 12.661], [-3.637, 3.976, 13.452], [-0.467, 3.98, 13.452], [-4.587, 1.16, 14.122], [-7.729, 1.16, 14.126], [-2.043, 5.665, 14.951], [-6.158, 3.369, 15.057], [-0.06, 2.899, 15.299], [-4.035, 2.895, 15.303], [-2.046, 2.232, 15.381], [-6.152, 5.677, 15.458], [-3.882, 4.818, 16.215], [-0.202, 4.819, 16.22], [-4.115, 1.878, 18.229], [-8.139, 1.885, 18.248], [-4.036, 4.78, 18.16], [-8.214, 4.778, 18.161], [-6.124, 3.298, 18.465], [-2.014, 3.201, 18.514], [-6.126, 0.5, 18.556], [-2.014, 0.587, 18.574], [-6.103, 1.918, 20.539], [-1.992, 1.91, 20.579], [-6.1, 4.738, 20.48], [-1.995, 4.748, 20.449], [-4.048, 3.341, 20.313], [-8.161, 3.348, 20.328], [-4.056, 0.46, 20.346], [-8.156, 0.453, 20.356], [-3.988, 1.9, 22.518], [-8.097, 1.9, 22.518], [-3.988, 4.759, 22.518], [-8.097, 4.759, 22.518], [-6.042, 3.33, 22.518], [-1.933, 3.33, 22.518], [-6.042, 0.471, 22.518], [-1.933, 0.471, 22.518], [-6.042, 1.9, 24.572], [-1.933, 1.9, 24.572], [-6.042, 4.759, 24.572], [-1.933, 4.759, 24.572], [-3.988, 3.33, 24.573], [-8.097, 3.33, 24.573], [-3.988, 0.471, 24.573], [-8.097, 0.471, 24.573]]}, "run_times": ["search of a film's placings with PET-MAD (72 atoms): 66 s on 16 vCPUs (AMD EPYC).", "r²SCAN+rVV10 relaxation of a slab, 5 runs (32 to 72 atoms): 48 to 329 s each on 16 vCPUs (AMD EPYC, Intel Xeon).", "r²SCAN+rVV10 levels of a slab (72 atoms): 52 s on 16 vCPUs (AMD EPYC)."]}